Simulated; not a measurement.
{"formula": "RbPaI6", "space_group": "C2/m", "property": "orbital make-up of the electronic states", "method": {"name": "r²SCAN+rVV10, with Löwdin's projections of the states", "program": "our DFT code", "known_error": "In our tests on 61 crystals, our DFT code and VASP agreed within 0.05 eV on a centre and 1 point on a share nine times in ten, but another choice of orbitals often changes a share by 10 to 60% of itself, and typically moves a centre by 0.1 eV, or by 0.3 for an early metal's d and 0.7 for a metal's p."}, "notes": ["Our DFT code projects the states on free atoms' orbitals, made orthogonal by Löwdin's method, and our own script averages over energy, so counts and shares are approximate.", "A shell's centre is the mean energy of the middle 80% of its filled states, over all its element's atoms, and its marks are the means around their 10% and 90% points. Its count includes its share of the bonds, so a formally empty shell has one too.", "Energies are from the valence-band top, and states are counted down to −12 eV, or −17 for Rb 4p, Pa 6d and I 5p. A shell may have gaps between its marks, so its centre is a mean and needn't be a level. Weight in a distant band can pull a mark far out, and the centre too.", "In reality the 5f states of Pa are much changed by spin–orbit coupling and by correlation, which are left out, so their figures are only a rough guide.", "The shares of the highest filled and the lowest empty state are means over any states that are degenerate with them. Those within 0.3 eV can differ, since a flatter band nearby can outweigh that state.", "The rest of the states lies in shells that aren't named, such as most elements' outer s, or in no orbital, as between the atoms. Most metals' empty p shells aren't projected on, so their neighbours' counts and shares take in part of that weight.", "The d shell of Pa is wide enough to take in part of the neighbours' states, so its weight in the filled states can be too high.", "These states are calculated without spin–orbit coupling, which would split I 5p and Rb 4p.", "The remaining notes are on the crystal's structure and ground state.", "Few compounds of Pa have been made, so a missing competing phase is likelier than usual.", "Where empty 5f levels set the gap, that in r²SCAN+rVV10 can be far narrower than a hybrid functional's, and we haven't tested it against measurement.", "With spin–orbit coupling a gap in r²SCAN+rVV10 is usually too narrow, so it needn't be nearer the real one than the gap without."], "caution": "The crystal's structure or ground state is in some doubt; see the notes after the results.", "structure": {"cell": {"a": 9.03, "b": 11.819, "c": 7.258, "beta": 104.05}, "sites": [["Rb", "2a", 0, 0, 0], ["Pa", "2d", 0, 0.5, 0.5], ["I", "4i", 0.2174, 0, 0.6299], ["I", "8j", 0.1258, 0.3246, 0.781]], "relaxed_in": "r²SCAN+rVV10", "starting_structure": "a calculated one from the Alexandria database"}, "values": {"filled_shells": {"Rb 4p": {"electrons_per_atom": 6.0, "centre_eV": -10.65, "lower_mark_eV": -10.7, "upper_mark_eV": -10.6}, "Pa 6d": {"electrons_per_atom": 2.8, "centre_eV": null, "lower_mark_eV": null, "upper_mark_eV": -1.6}, "Pa 5f": {"electrons_per_atom": 1.7, "centre_eV": -1.15, "lower_mark_eV": -2.0, "upper_mark_eV": -0.7}, "I 5p": {"electrons_per_atom": 5.2, "centre_eV": -1.59, "lower_mark_eV": -2.8, "upper_mark_eV": -0.6}}, "shares_within_0.3_eV_of_the_valence_band_top_percent": {"I 5p": 97, "Pa 5f": 2}, "shares_within_0.3_eV_of_the_conduction_band_bottom_percent": {"Pa 5f": 93, "I 5p": 6, "the rest": 1}, "shares_of_the_highest_filled_state_percent": {"I 5p": 99}, "shares_of_the_lowest_empty_state_percent": {"Pa 5f": 100}}, "ground_state": {"method": "r²SCAN+rVV10", "program": "our DFT code", "energy_above_hull_meV_per_atom": 0, "magnetic_order": "none"}, "notes_on_the_results": {"notes": ["Part of Pa 6d lies far down, among the s bands, which pull its lower mark down to −11.8 eV, and can pull its centre too, which comes out at −3.51 eV, so neither is given as a value.", "The highest energy at which Rb 4p holds most of the states is −10.55 eV, and the next band begins 7.05 eV above that.", "The remaining notes are on the crystal's structure and ground state.", "The crystal's strongest bonds, judged by their lengths, formed layers before its relaxation, and now form a three-dimensional network."]}, "run_times": {"this_property": ["Our DFT code, r²SCAN+rVV10 single point with density of states (8 atoms, 4×4×4 k-mesh, 8×8×8 k-mesh for the density of states): 33 s on 16 vCPUs (Intel Xeon)."]}}